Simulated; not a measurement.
{"formula": "La2IrPdCu", "space_group": "P4/nmm", "property": "optical response and colour of a metal", "method": {"name": "r²SCAN", "program": "dft", "known_error": "In our tests on 21 metals, its reflectance near 633 nm missed the measured one by 4 percentage points in the median, but by 19 to 28 in copper, TiN and AuAl₂, and in an earlier test by 38 in VN."}, "notes": ["The spectrum is that of independent particles, without local fields or spin–orbit coupling. The free electrons' damping isn't calculated, but taken as 0.1 eV. The transitions between bands are smeared by 0.1 eV, and their lifetimes, which would smooth peaks and dips, are left out.", "A reflectance is a flat surface's at normal incidence, and the colour is that of its mirror reflection in daylight. They and ε are means over polarisations. The film is free-standing and has that mean ε, and the sunlight is AM1.5G. The sphere is far smaller than the wavelength, and a value for a range is a mean over photon energy.", "r²SCAN puts the filled d bands of Cu too high, so any transitions from them begin too low, in a true metal by some tenths of an eV. r²SCAN misplaces the f levels of La, so the transitions from or to them are unreliable.", "The lowest plasmon is taken as the first energy at which ε₁ rises through zero with an ε₂ under 2, or under 5 if that zero is sharp. The strongest peak of energy loss can lie far higher. Over 8 eV ε₁ often grazes zero, so the plasmon can be many eV wide, and another zero could have counted. Its energy hasn't been tested against measurement."], "structure": {"origin_choice": 2, "cell": {"a": 4.167, "c": 13.375}, "sites": [["La", "2c", 0.25, 0.25, 0.1794], ["La", "2c", 0.25, 0.25, 0.6108], ["Ir", "2c", 0.25, 0.25, 0.385], ["Pd", "2c", 0.25, 0.25, 0.881], ["Cu", "2a", 0.75, 0.25, 0]], "relaxed_in": "r²SCAN", "starting_structure": "a calculated one from the Alexandria database"}, "values": {"unscreened_plasma_energy_of_free_electrons_eV": 3.25, "least_unscreened_plasma_energy_over_polarisations_eV": 1.87, "polarisation_of_plasmon_and_onset": "across c", "lowest_plasmon_eV": 10.82, "interband_onset_eV": null, "reflectance_percent": {"450 nm": 53, "550 nm": 51, "633 nm": 50, "650 nm": 50}, "permittivity_at_633_nm": {"ε1": 5.1, "ε2": 20}, "interband_ε2": {"0.5 eV": 52, "0.75 eV": 36, "1 eV": 30, "1.25 eV": 21, "1.5 eV": 25, "2 eV": 21, "3 eV": 15, "5 eV": 7.7}, "colour_CIELAB": {"L*": 77, "a*": 1, "b*": -1, "C*": 2}, "sunlight_absorbed_by_an_opaque_piece_percent": 45, "daylight_through_a_10_nm_film_percent": 23, "width_of_hyperbolic_range_eV": 0.0, "absorption_of_a_small_sphere_in_water_um2_per_um3": {"400 to 700 nm": 13, "700 to 1350 nm": 5.4}, "mean_interband_ε2_from_800_to_2500_nm": 31}, "ground_state": {"method": "r²SCAN", "program": "dft", "energy_above_hull_meV_per_atom": 88, "magnetic_order": "none"}, "notes_on_the_results": {"notes": ["The free electrons' plasma energy is 3.25 eV (3.8 across c and 1.9 along c). The plasmon is given for light polarised across c, where the crystal conducts best. That polarisation's ε₁ first rises through zero at 1.02 eV, but with an ε₂ of 27 that is too damped to count as a plasmon. The lowest zero that is sharp, or has little loss, is the plasmon at 10.82 eV.", "For light polarised across c, the ε₂ of the transitions between bands is already over 1 at 0.3 eV, the lowest energy that is looked at, so no onset is given. A clear window, in which it stays under 1 just above the plasmon, is looked for only where the plasmon lies under 5 eV.", "At 633 nm, depending on the polarisation, it reflects 52% across c and 48% along c, a contrast of 4 points.", "The absorption of a small sphere of it in water has no strong, clear peak between 0.5 and 5 eV, but rises to 69 μm² per μm³ by 5 eV. The sphere's plasmon needs ε₁ near −3.5 and a small ε₂.", "From 2.45 eV to 3.47 eV, ε₁ is negative for one polarisation and positive for another, and that is the widest of several such stretches. But to count as hyperbolic it has to be larger in size than ε₂ in both, and no such range is 0.05 eV wide. Within that stretch it comes nearest at 3.21 eV, where ε is −3.6 + 15i across c and 3.8 + 17i along c."]}, "run_times": {"this_property": ["r²SCAN single point with independent-particle optics (10 atoms, 256 k-points, 128-point k-mesh for the optics, 212 bands, k·p interpolation between the k-points): 3.1 min on 4 vCPUs (Intel Xeon)."]}}